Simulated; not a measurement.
{"formula": "BaCu8P4", "space_group": "I4/m", "property": "vacancy", "of": {"defect": "P vacancy", "charge": 0}, "method": {"name": "r²SCAN supercell, relaxed in a fixed cell", "program": "dft", "known_error": "In 25 pure metals the vacancy's energy was 0.3 eV from the measured one on average and up to 1.1 eV off; no alloy or metallic compound was checked, and of magnetic compounds only two oxides, whose O vacancies were 0.3 and 0.9 eV too high."}, "notes": ["It is in a supercell of 65 atoms that repeats every 10.1 Å.", "In the compound the chemical potential of P is at most its element's, and wherever it is lower, the vacancy costs less by as much."], "values": {"formation_energy_with_its_atom_put_in_its_element_eV": 1.9, "the_same_with_no_atom_moved_eV": 2.19, "element_as": "black P (space group Cmce; measured enthalpies usually start from red P or else from white P, which lies higher)", "change_of_net_moment_muB": 0.0}, "structure": {"cell": {"a": 10.145, "c": 3.835}, "sites": [["Ba", "2a", 0, 0, 0], ["Cu", "8h", 0.0128, 0.3664, 0], ["Cu", "8h", 0.2286, 0.6604, 0], ["P", "8h", 0.233, 0.4235, 0]], "relaxed_in": "r²SCAN", "starting_structure": "a measured one from the Crystallography Open Database"}, "ground_state": {"method": "r²SCAN", "program": "dft", "energy_above_hull_meV_per_atom": 0, "magnetic_order": "none"}, "notes_on_the_results": {"notes": ["Relaxing moves the nearest atoms: 7 Cu by between 0.17 Å inwards and 0.22 Å outwards.", "A learned potential (PET-OMat) gave DFT its first guess, and found no other low minimum by pushing the atoms around this vacancy."]}, "run_times": {"this_property": ["The learned potential PET-OMat, relaxations of a supercell with a vacancy (64 atoms, 1 defect position): 28 s on 16 vCPUs (AMD EPYC).", "r²SCAN relaxation in a fixed cell, 2 runs (16 k-points, 5 steps): 61 s (64 atoms) and 73 s (65 atoms) on 16 vCPUs (Intel Xeon).", "r²SCAN single point, 5 runs: from 35 s (13 atoms, 720 k-points) to 3.2 min (64 atoms, 144 k-points) on 16 vCPUs, summing to 6.8 min.", "r²SCAN single point (13 atoms, 80 k-points): 12 s on 4 vCPUs (Intel Xeon).", "Together these used 2.5 vCPU-hours.", "Its runs, timed or not, include those on the perfect crystal, but not any shared ones behind its element's energy."]}}